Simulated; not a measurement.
{"step": "C2* → 2 C*", "covered_by": "O*, 12 in the cell, or 10.7 a nm²", "face": "Mo(110)", "about": "Part of a network of reactions for the thermal atomic layer deposition of Mo on itself. The slab was cut from the crystal at rev-vdW-DF2's lattice (a = 3.149 Å), and is 6.7 Å thick, with its lowest 50% of atoms held. In rev-vdW-DF2's tests of this slab with Cl, CO and an adatom, a finer k-mesh than the energies' moved an energy of adsorption by up to 0.03 eV (1.5%), a wider cell (where the site was the same) by 0.02 eV (0.8%), and more held layers by 0.02 eV (0.9%), where the percentages are of those energies' mean size. ", "method": "Plane-wave PAW DFT in our DFT code. rev-vdW-DF2 made the structures and vibrations, from starts that learned potentials proposed, and r²SCAN+rVV10, optB88-vdW and RPBE are single points on those structures. optB88-vdW is close kin to rev-vdW-DF2, so their agreement shows little. RPBE has no dispersion, so it binds large fragments too weakly, to the slab and to each other. A star marks what is adsorbed. Energies are electronic, with no zero-point energy unless they say so. PET-MAD ran with D3 dispersion. The slab is Mo64, with its lowest 32 atoms held, in a cell of 1.12 nm² by 22.5 Å, with a dipole correction. Its k-mesh is 2×2 shifted for structures and 3×3 for energies, which are extrapolated from a Gaussian smearing of 0.2 eV. Each energy had a search for lower electronic states. rev-vdW-DF2's also tested for a magnet, and the other methods have spin only where it found one. In a bond or a structure the slab's atoms are marked (s) and the layer's (l), and z is from the slab's highest atom under the layer alone. Atoms count as bonded within 1.22 times the sum of their covalent radii plus 0.1 Å, and hollows of different stacking aren't told apart. Wavenumbers are with the slab held still, so by the reduced mass the stretch of a bond to one of its atoms is too low, by up to about half where that atom is much the lighter. The layer is held still too, so the stretch of a heavy atom's bond to one of its light atoms can be several times too low. The layer's copies are spectators, and whatever the equation names is added to them. Every structure has that same count, which stay whole on the slab but are arranged anew, and its energy is taken against the layer alone, as its own search arranged it, which needn't be the lowest way. What is added can squeeze the spectators into the rest of a small cell, which can cost more than on a wide face at this coverage. Only a metal atom that is added, bare or in a complex, may bond to spectators, and not if one of its ligands is their like. Any other bond to one counts as another species, and so as another step. Whether such a layer would form, or last at a process's temperature, isn't tested here. Each reactant and product is at its lowest found, in a cell of its own with the whole layer.", "the_layer_alone_in_rev-vdW-DF2": {"copies_by_their_bonds": {"O to 3 Mo": 11, "O to 4 Mo": 1}}, "search": "The learned potential PET-MAD began 18 scans and 40 guesses with the bonds half made, tried tops in 64 further arrangements of the spectators, and refined the lowest. DFT tried 3 of its lowest paths, and a lower one may exist. Moves between sites, of the spectators too, are taken to be faster than the step.", "known_errors": ["Against 15 barriers of small molecules on Ru, Rh, Ir and NiAl, derived from measurements (three are those of functionals that match molecular beams, one of them RPBE), the mean absolute error was 0.41 eV (46% of the mean size) in rev-vdW-DF2, 0.50 (55%) in r²SCAN+rVV10, 0.35 (39%) in optB88-vdW and 0.16 (18%) in RPBE. On average rev-vdW-DF2 put the 7 from the gas 0.56 eV (77%) too low, the 5 splittings on the surface 0.29 eV (31%) too low and the 3 recombinations 0.28 eV (22%) too high. In rev-vdW-DF2, 29 differences between them of over 0.2 eV (0.87 on average) were 58% off, and 86% had the right sign. So rev-vdW-DF2 missed our pass mark (0.2 eV and 25%, with differences under 50% off and 85% right in sign). RPBE met it. Trends between faces are barely tested. No measured case had a halogen, a precursor or a large ligand, or was on Mo or a silicide.", "No measured case had B, Si, P, a bare cluster or a C–C scission, and the error in an energy of formation grows with each atom.", "That check is of clean faces. Among spectators only two values were checked, water's binding among O on Ru and CO's barrier to burning among O on Rh (with 0.44 of a layer, against the measured 0.5), and the mean absolute error was 0.18 eV (20% of the mean size) in rev-vdW-DF2, 0.33 (37%) in r²SCAN+rVV10, 0.18 (21%) in optB88-vdW and 0.27 (30%) in RPBE. These are too few for a pass.", "A lower arrangement may exist. A fragment that is no step's reactant has seldom had such a start.", "Of 161 random states and tops on covered faces, a search twice as long from another seed found one lower by over 0.1 eV for 29 (18%), by 1.12 eV at most, and only a higher one for 25. It found one for 1 of the 2 that had none.", "In 14 random cases with no spin in the narrower cells, VASP's r²SCAN+rVV10 gave the saddles' heights over their two ends within 0.008 eV of this program's on average (1.0% of their mean size), and 0.04 eV at worst."], "outcome": "The top is a saddle that was converged on DFT's forces, with a negative curvature along its mode. DFT relaxations from its two sides gave the structures before and after it. Those could stop at 0.05 eV/Å, so either may be a shelf and no true minimum.", "top_above_the_reactants_eV": {"covered": {"rev-vdW-DF2": 0.69, "r²SCAN+rVV10": 0.84, "optB88-vdW": 0.81, "RPBE": 0.83, "range": "0.15 eV, 19% of their mean size (0.15 eV without RPBE)"}, "clean": {"rev-vdW-DF2": 1.78, "r²SCAN+rVV10": 1.82, "optB88-vdW": 1.78, "RPBE": 1.74}}, "top_above_the_products_eV": {"covered": {"rev-vdW-DF2": 2.29, "r²SCAN+rVV10": 2.44, "optB88-vdW": 2.19, "RPBE": 2.3, "range": "0.25 eV, 11% of their mean size (0.25 eV without RPBE)"}, "clean": {"rev-vdW-DF2": 1.65, "r²SCAN+rVV10": 1.72, "optB88-vdW": 1.57, "RPBE": 1.39}}, "reaction_energy_eV": {"covered": {"rev-vdW-DF2": -1.6, "r²SCAN+rVV10": -1.6, "optB88-vdW": -1.38, "RPBE": -1.47, "range": "0.22 eV, 15% of their mean size (0.22 eV without RPBE)", "signs": "agree"}, "clean": {"rev-vdW-DF2": 0.13, "r²SCAN+rVV10": 0.1, "optB88-vdW": 0.21, "RPBE": 0.35}}, "rise_of_the_top_from_the_clean_face_eV": {"r²SCAN+rVV10": 1.04, "optB88-vdW": 1.03, "RPBE": 1.3, "signs": "agree"}, "rates": {"about": "By transition-state theory, at kT/h over the highest in free energy of the top and the two sides, with no tunnelling, diffusion or count of equivalent paths. Where two fragments meet, a constant is per site, and is to be multiplied by both coverages. The adsorbate's atoms vibrate harmonically on a rigid slab, with imaginary modes and those under 50 cm⁻¹ raised to that, which understates the entropy of what is loosely bound. They leave out the layer's own vibrations and the entropy of its arrangements.", "°C": [200, 300, 400], "forward": {"rev-vdW-DF2_zero_point_change_to_the_top_eV": -0.06, "rev-vdW-DF2_prefactor_over_the_top_at_300_°C_per_s": "9.4e+12", "log10_rate_constant_per_s": {"rev-vdW-DF2": [6.3, 7.5, 8.3], "r²SCAN+rVV10": [4.7, 6.2, 7.2], "optB88-vdW": [4.9, 6.4, 7.4], "RPBE": [4.7, 6.2, 7.2], "range": [1.6, 1.3, 1.1], "range_without_RPBE": [1.6, 1.3, 1.1]}}, "backward": {"rev-vdW-DF2_zero_point_change_to_the_top_eV": -0.04, "rev-vdW-DF2_prefactor_over_the_top_at_300_°C_per_s": "7.8e+12", "log10_rate_constant_per_s": {"rev-vdW-DF2": [-11.1, -6.9, -3.9], "r²SCAN+rVV10": [-12.7, -8.2, -5.0], "optB88-vdW": [-10.0, -6.0, -3.2], "RPBE": [-11.2, -7.0, -4.0], "range": [2.7, 2.2, 1.8], "range_without_RPBE": [2.7, 2.2, 1.8]}}}, "in_rev-vdW-DF2": {"apart": {"C2*": "C to 3 Mo (×2)", "C*": "C to 5 Mo"}, "along_the_path": {"before": {"eV_against_the_top_on_the_structures_mesh": -0.45, "parting_C1–C2_Å": 1.44, "bonded": "C to 3 Mo; C to 4 Mo"}, "top": {"eV_against_the_top_on_the_structures_mesh": 0.0, "parting_C1–C2_Å": 1.96, "bonded": "C to 3 Mo; C to 5 Mo"}, "after": {"eV_against_the_top_on_the_structures_mesh": -0.64, "parting_C1–C2_Å": 2.66, "bonded": "C to 3 Mo; C to 5 Mo"}}, "at_the_top": {"bonds_to_the_slab_Å": {"C1–Mo(s)": [1.99, 2.02, 2.1], "C2–Mo(s)": [2.02, 2.05, 2.06, 2.1, 2.37]}, "bader_charge_e": -1.97, "bader_charges_e": {"C1": -0.8, "C2": -1.17}, "work_function_eV": {"the_layer_alone": 5.94, "with_it": 6.2}, "wavenumbers_cm-1": "303i 296 495 574 607 782", "to_the_nearest_spectators_Å": ["C1–O(l) 2.87", "C2–O(l) 3.01", "C1–O(l) 3.08"], "structure_Å": "C1 0.00 0.00 0.90; C2 -0.08 1.78 0.09; Mo(s) 1.57 0.58 -0.17; Mo(s) -0.20 -1.87 -0.03; Mo(s) -1.72 0.55 0.00; Mo(s) -0.11 1.92 -2.28; Mo(s) 1.21 3.34 -0.05; Mo(s) -1.59 3.22 -0.16; O(l) 2.83 -0.40 1.09; O(l) -2.95 2.10 0.94; O(l) -3.03 -0.47 1.15"}}, "run_times": ["a search for a fragment's layers with the learned potential PET-MAD (89 atoms): 1,288 s on 16 vCPUs (AMD EPYC).", "anneals by molecular dynamics, and relaxations with a learned potential, and not DFT (76 atoms): 125 s on one shared H100.", "relaxations with a learned potential, and not DFT (76 atoms): 2 s on one shared H100.", "rev-vdW-DF2 relaxation of a slab in our DFT code, 5 runs (76 atoms): 40 to 77 s each on 16 vCPUs (AMD EPYC).", "rev-vdW-DF2 single point on a slab in our DFT code, with a search for lower electronic states, 3 runs (76 to 78 atoms): 17 to 950 s each on 16 vCPUs (AMD EPYC, Intel Xeon).", "a search for a fragment's poses with the learned potential PET-MAD (66 atoms): 63 s on 16 vCPUs (AMD EPYC).", "a search for a step's saddles with the learned potential PET-MAD, 2 runs (66 to 78 atoms): 394 to 699 s each on 16 vCPUs (AMD EPYC).", "a search for a fragment's poses among spectators with the learned potential PET-MAD (78 atoms): 165 s on 16 vCPUs (AMD EPYC).", "rev-vdW-DF2 search for a saddle and its ends in our DFT code, with the learned potential PET-MAD choosing the steps (78 atoms): 578 s on 16 vCPUs (AMD EPYC).", "r²SCAN+rVV10 single point on a slab in our DFT code, with a search for lower electronic states, 2 runs (76 to 78 atoms): 117 to 164 s each on 16 vCPUs (AMD EPYC).", "optB88-vdW single point on a slab in our DFT code, with a search for lower electronic states, 2 runs (76 to 78 atoms): 35 to 97 s each on 16 vCPUs (AMD EPYC, Intel Xeon).", "RPBE single point on a slab in our DFT code, with a search for lower electronic states, 2 runs (76 to 78 atoms): 31 to 45 s each on 16 vCPUs (AMD EPYC).", "rev-vdW-DF2 force constants of an adsorbate by finite differences in our DFT code (78 atoms): 299 s on 16 vCPUs (AMD EPYC)."]}